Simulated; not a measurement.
{"formula": "HgSb4S8", "space_group": "C2/c", "property": "relaxed structure and ground state", "method": {"name": "revPBE", "program": "dft", "in_general": "The crystal is relaxed with density functional theory in a plane-wave PAW code, using revPBE, a GGA functional, with spin. DFT starts from a learned potential's guess (PET-MAD or PET-OMat) where that lies near the starting structure, and from the starting structure too where the guess goes far. A few collinear magnetic orders are tried wherever a moment survives, and the relaxation keeps the starting symmetry unless such an order lowers it. All this is at 0 K, for perfectly ordered crystals, without zero-point energy, spin–orbit coupling, a Hubbard U or long-range dispersion forces."}, "caution": "Some of these results are doubtful; see the notes after them.", "structure": {"cell": {"a": 30.12, "b": 4.271, "c": 30.907, "beta": 103.46}, "sites": [["Hg", "4a", 0, 0, 0], ["Hg", "4e", 0, 0.5022, 0.25], ["Sb", "8f", 0.0509, 0.1029, 0.8649], ["Sb", "8f", 0.0508, 0.3979, 0.1149], ["Sb", "8f", 0.232, 0.4222, 0.0461], ["Sb", "8f", 0.2289, 0.1445, 0.793], ["S", "8f", 0.0299, 0.0137, 0.6708], ["S", "8f", 0.03, 0.4861, 0.4208], ["S", "8f", 0.0671, -0.007, 0.5583], ["S", "8f", 0.0671, 0.5049, 0.3083], ["S", "8f", 0.1997, 0.4545, 0.2306], ["S", "8f", 0.1993, 0.0284, 0.9835], ["S", "8f", 0.2298, 0.0251, 0.646], ["S", "8f", 0.2249, 0.4805, 0.8959]], "relaxed_in": "revPBE", "starting_structure": "a measured one from the Crystallography Open Database", "before_relaxation": {"space_group": "C2/c", "cell": {"a": 21.426, "b": 3.995, "c": 30.154, "beta": 104.26}, "sites": [["Hg", "4a", 0, 0, 0], ["Hg", "4e", 0, 0.4966, 0.25], ["Sb", "8f", 0.0747, 0.062, 0.8695], ["Sb", "8f", 0.0751, 0.4411, 0.1194], ["Sb", "8f", 0.2133, 0.435, 0.0423], ["Sb", "8f", 0.2137, 0.1015, 0.7917], ["S", "8f", 0.0394, 0.0128, 0.6727], ["S", "8f", 0.0387, 0.4879, 0.4226], ["S", "8f", 0.0936, 0.0013, 0.5595], ["S", "8f", 0.0937, 0.4915, 0.3101], ["S", "8f", 0.1814, 0.4673, 0.2278], ["S", "8f", 0.1817, 0.0138, 0.978], ["S", "8f", 0.2224, 0.0226, 0.6487], ["S", "8f", 0.2219, 0.4866, 0.8986]]}}, "values": {"volume_Å3_per_atom": 37.18, "density_g_per_cm3": 3.24, "formation_energy_eV_per_atom": -0.176, "band_gap_eV": 1.75, "least_direct_gap_eV": 1.96, "magnetic_order": "none"}, "measured": ["Measured at an unlisted temperature: a = 21.426 Å, b = 3.995 Å, c = 30.154 Å and β = 104.26° (Borisov et al., Crystallography Reports 55, 224, 2010; COD 9017849). The relaxed volume is 54.6% larger. In the measured cell, the relaxed fractional coordinates put every atom within 0.57 Å of its measured place."], "notes_on_the_results": {"notes": ["Relaxed HgSb₄S₈: space group C2/c, 52 atoms in the primitive cell, 37.18 Å³ per atom, 3.24 g/cm³", "Neighbours: Hg1 and Hg2 have 2 S at 2.37 Å (179 to 180° apart) [4 more S at 3.48 to 3.56 Å]. Sb1, Sb2, Sb3 and Sb4 have 5 S (3 at 2.46 to 2.64 and 2 at 3.19 to 3.32 Å) [SbS₃ trigonal pyramid; more S from 3.52 Å]. S1, S2, S5 and S6 have 3 Sb (2 at 2.46 to 2.64 and 1 at 3.19 to 3.24 Å, the nearest two 91 to 100° apart). S3 and S4 have 1 Hg at 2.37 Å and 2 Sb (1 at 2.55 and 1 at 3.23 to 3.24 Å). S7 and S8 have 1 S at 2.10 Å and 2 Sb (1 at 2.58 to 2.60 and 1 at 3.21 to 3.32 Å). The shortest Sb–Sb distance is 3.59 Å and Hg–Sb 3.91 Å.", "The strongest bonds, judged by their lengths, form layers, and the shortest contact between those is S–S at 4.89 Å.", "DFT ends in this structure both from the starting structure and from a learned potential's guess.", "Formation energy: −0.176 eV per atom, from fcc Hg (space group Fm-3m; revPBE puts this form 1 meV per atom lower than α-Hg), rhombohedral Sb (space group R-3m) and orthorhombic S₈ (space group Fddd).", "Magnetism: no moments survive from a start with parallel spins.", "Band gap (revPBE): 1.75 eV, indirect, from a point near k = (1, 0.24, 0) to a point near k = (0.24, 0, −0.45). The least direct gap is 1.96 eV, at Γ. Here k is in the reciprocal axes of the conventional cell."], "on_the_method": {"caveats": ["Its layers, chains or molecules are all but unbound in this functional, so its volume probably depends on where the relaxation stopped."]}}, "run_times": {"this_calculation": ["The learned potential PET-MAD, first guess at the structure, which DFT may not use (52 atoms): 16 s on 4 vCPUs (Intel Xeon).", "revPBE single point, 2 runs (52 atoms, 12 k-points, spin-polarised): 17 to 21 s each on 16 vCPUs.", "revPBE relaxation, 5 runs (52 atoms): from 13 s (12 k-points, 2 steps) to 3.0 min (12 k-points, 19 steps) on 16 vCPUs, summing to 5.0 min.", "revPBE single point with band energies, 3 runs (52 atoms, 12 k-points): from 37 s (bands at 11 k-points) to 41 s (bands at 42 k-points) on 16 vCPUs, summing to 2.0 min.", "Together these used 2.1 vCPU-hours."]}}